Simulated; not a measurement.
{"fragment": "CH2", "formula": "CH2", "covered_by": "CH3*, 12 in the cell, or 8.2 a nm²", "face": "θ-CuAl₂(001)", "about": "Part of a network of reactions for the thermal atomic layer deposition of CuAl2 on itself. The slab was cut from the crystal at rev-vdW-DF2's lattice (a = 6.044, c = 4.870 Å), and is 7.1 Å thick, with its lowest 55% of atoms held and Al outermost. In rev-vdW-DF2 it had the lowest surface energy of 29 endings of 9 low-index faces that aren't polar, each in its smallest cell, at chemical potentials midway between those of the film's equilibria with its two neighbouring solids. In rev-vdW-DF2's tests of this slab with Cl, CO and an adatom, a finer k-mesh than the energies' moved an energy of adsorption by up to 0.07 eV (5.8%), a wider cell (where the site was the same) by 0.02 eV (1.8%), and more held layers by 0.10 eV (8.0%), where the percentages are of those energies' mean size. The film is taken to be this form of the crystal, though it may grow in another, or be amorphous.", "method": "Plane-wave PAW DFT in our DFT code. rev-vdW-DF2 made the structures and vibrations, from starts that learned potentials proposed, and r²SCAN+rVV10, optB88-vdW and RPBE are single points on those structures. optB88-vdW is close kin to rev-vdW-DF2, so their agreement shows little. RPBE has no dispersion, so it binds large fragments too weakly, to the slab and to each other. A star marks what is adsorbed. Energies are electronic, with no zero-point energy unless they say so. PET-MAD ran with D3 dispersion. The slab is Al64Cu24, with its lowest 48 atoms held, in a cell of 1.46 nm² by 22.5 Å, with a dipole correction. Its k-mesh is 3×3 for structures and 3×3 for energies, which are extrapolated from a Gaussian smearing of 0.2 eV. Each energy had a search for lower electronic states. rev-vdW-DF2's also tested for a magnet, and the other methods have spin only where it found one. In a bond or a structure the slab's atoms are marked (s) and the layer's (l), and z is from the slab's highest atom under the layer alone. Atoms count as bonded within 1.22 times the sum of their covalent radii plus 0.1 Å, and hollows of different stacking aren't told apart. Wavenumbers are with the slab held still, so by the reduced mass the stretch of a bond to one of its atoms is too low, by up to about half where that atom is much the lighter. The layer is held still too, so the stretch of a heavy atom's bond to one of its light atoms can be several times too low. The layer's copies are spectators, and whatever the equation names is added to them. Every structure has that same count, which stay whole on the slab but are arranged anew, and its energy is taken against the layer alone, as its own search arranged it, which needn't be the lowest way. What is added can squeeze the spectators into the rest of a small cell, which can cost more than on a wide face at this coverage. Only a metal atom that is added, bare or in a complex, may bond to spectators, and not if one of its ligands is their like. Any other bond to one counts as another species, and so as another step. Whether such a layer would form, or last at a process's temperature, isn't tested here.", "the_layer_alone_in_rev-vdW-DF2": {"copies_by_their_bonds": {"C to 1 Al": 12}}, "known_errors": ["Against 9 binding energies of H, O and small molecules on Ru, Rh and Ir, derived from measurements, the mean absolute error was 0.33 eV (29% of the mean size) in rev-vdW-DF2, 0.49 (43%) in r²SCAN+rVV10, 0.33 (29%) in optB88-vdW and 0.29 (25%) in RPBE. In rev-vdW-DF2, all of them were too strong. RPBE's error is mostly that of NH₃ and two alkanes, which it binds too weakly or not at all. In rev-vdW-DF2, 7 differences between them of over 0.2 eV (0.61 on average) were 25% off, and 100% had the right sign. So rev-vdW-DF2 missed our pass mark (0.2 eV and 25%, with differences under 50% off and 85% right in sign). Trends between faces are barely tested. No measured case had a halogen, a precursor or a large ligand, or was on Mo or a compound.", "That check is of clean faces. Among spectators only two values were checked, water's binding among O on Ru and CO's barrier to burning among O on Rh (with 0.44 of a layer, against the measured 0.5), and the mean absolute error was 0.18 eV (20% of the mean size) in rev-vdW-DF2, 0.33 (37%) in r²SCAN+rVV10, 0.18 (21%) in optB88-vdW and 0.27 (30%) in RPBE. These are too few for a pass.", "A lower arrangement may exist. A fragment that is no step's reactant has seldom had such a start.", "Of 161 random states and tops on covered faces, a search twice as long from another seed found one lower by over 0.1 eV for 29 (18%), by 1.12 eV at most, and only a higher one for 25. It found one for 1 of the 2 that had none.", "In 14 random cases with no spin in the narrower cells, VASP's r²SCAN+rVV10 gave the saddles' heights over their two ends within 0.008 eV of this program's on average (1.0% of their mean size), and 0.04 eV at worst."], "search": "The learned potential PET-MAD relaxed 56 starts, and then 32 changes to the lowest. Some were set aside, as a spectator broke up (9 starts); one of the slab's atoms left its site (4 starts). Another learned potential relaxed the lowest again. DFT relaxed 5 of the proposed structures.", "reaction": "CH4(g) → CH2* + H2(g)", "its_energy_eV": {"covered": {"rev-vdW-DF2": 1.52, "r²SCAN+rVV10": 1.57, "optB88-vdW": 1.36, "RPBE": 2.18, "range": "0.82 eV, 49% of their mean size (0.21 eV without RPBE)", "signs": "agree"}, "clean": {"rev-vdW-DF2": 0.26, "r²SCAN+rVV10": 0.16, "optB88-vdW": 0.2, "RPBE": 0.57}}, "rise_from_the_clean_face_eV": {"rev-vdW-DF2": 1.27, "r²SCAN+rVV10": 1.41, "optB88-vdW": 1.17, "RPBE": 1.62, "range": "0.45 eV, 33% of their mean size (0.24 eV without RPBE)", "signs": "agree"}, "in_rev-vdW-DF2": {"bonded": "C to 2 Al", "bonded_on_the_clean_face": "C to 2 Al", "bonds_to_the_slab_Å": {"C1–Al(s)": [1.98, 1.98]}, "own_bonds_Å": {"C1–H2": 1.1, "C1–H3": 1.09}, "bader_charge_e": -1.4, "bader_charges_e": {"C1": -1.42, "H2": -0.03, "H3": 0.05}, "work_function_eV": {"the_layer_alone": 4.59, "with_it": 4.65}, "wavenumbers_cm-1": "298 460 506 563 664 726 1315 2909 3082", "to_the_nearest_spectators_Å": ["H3–C(l) 2.33", "H2–H(l) 2.42", "H2–H(l) 2.45"], "structure_Å": "C1 0.00 0.00 0.86; H2 0.76 0.77 1.10; H3 -0.40 -0.39 1.80; Al(s) 0.75 -1.31 -0.42; Al(s) -1.32 0.69 -0.45; C(l) -1.92 -2.14 2.04; H(l) 0.72 2.95 2.14; H(l) 2.71 1.12 2.53"}, "notes_on_the_results": {"doubts": ["CH2*, with the layer, moves an atom of the slab by about 1.6 Å, so it doesn't simply lie on the face as that was cut."]}, "run_times": ["a search for a fragment's layers with the learned potential PET-MAD (168 atoms): 4,429 s on 16 vCPUs (AMD EPYC).", "anneals by molecular dynamics, and relaxations with a learned potential, and not DFT (136 atoms): 114 s on one shared H100.", "relaxations with a learned potential, and not DFT, 2 runs (136 to 139 atoms): 2 s each on one shared H100.", "rev-vdW-DF2 relaxation of a slab in our DFT code, 10 runs (136 to 139 atoms): 111 to 627 s each on 16 vCPUs (AMD EPYC, Intel Xeon).", "rev-vdW-DF2 single point on a slab in our DFT code, with a search for lower electronic states, 4 runs (136 to 139 atoms): 143 to 539 s each on 16 vCPUs (AMD EPYC, Intel Xeon).", "a search for a fragment's poses with the learned potential PET-MAD (91 atoms): 94 s on 16 vCPUs (AMD EPYC).", "a search for a fragment's poses among spectators with the learned potential PET-MAD (139 atoms): 712 s on 16 vCPUs (AMD EPYC).", "r²SCAN+rVV10 single point on a slab in our DFT code, with a search for lower electronic states, 2 runs (136 to 139 atoms): 142 to 308 s each on 16 vCPUs (AMD EPYC, Intel Xeon).", "optB88-vdW single point on a slab in our DFT code, with a search for lower electronic states, 2 runs (136 to 139 atoms): 38 to 59 s each on 16 vCPUs (AMD EPYC).", "RPBE single point on a slab in our DFT code, with a search for lower electronic states, 2 runs (136 to 139 atoms): 51 to 124 s each on 16 vCPUs (AMD EPYC, Intel Xeon).", "rev-vdW-DF2 force constants of an adsorbate by finite differences in our DFT code (139 atoms): 643 s on 16 vCPUs (Intel Xeon)."]}